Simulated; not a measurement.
{"formula": "C3H5N7O2", "space_group": "Cc", "property": "orbital make-up of the electronic states", "method": {"name": "r²SCAN+rVV10, with Löwdin's projections of the states", "program": "our DFT code", "known_error": "In our tests on 61 crystals, our DFT code and VASP agreed within 0.05 eV on a centre and 1 point on a share nine times in ten, but another choice of orbitals often changes a share by 10 to 60% of itself, and typically moves a centre by 0.1 eV, or by 0.3 for an early metal's d and 0.7 for a metal's p."}, "notes": ["Our DFT code projects the states on free atoms' orbitals, made orthogonal by Löwdin's method, and our own script averages over energy, so counts and shares are approximate.", "A shell's centre is the mean energy of the middle 80% of its filled states, over all its element's atoms, and its marks are the means around their 10% and 90% points. Its count includes its share of the bonds, so a formally empty shell has one too.", "Energies are from the valence-band top, and states are counted down to −12 eV. A shell may have gaps between its marks, so its centre is a mean and needn't be a level. Weight in a distant band can pull a mark far out, and the centre too.", "The shares of the highest filled and the lowest empty state are means over any states that are degenerate with them. Those within 0.3 eV can differ, since a flatter band nearby can outweigh that state.", "The rest of the states lies in shells that aren't named, such as most elements' outer s, or in no orbital, as between the atoms.", "The remaining notes are on the crystal's structure and ground state.", "In a crystal of molecules, the gap in r²SCAN+rVV10 was typically 35 to 45% narrower than by G₀W₀ in our tests."], "caution": "Some of these results are doubtful; see the notes after them.", "values": {"filled_shells": {"C 2p": {"electrons_per_atom": 2.2, "centre_eV": -6.02, "lower_mark_eV": -11.1, "upper_mark_eV": -1.6}, "H 1s": {"electrons_per_atom": 0.5, "centre_eV": -7.55, "lower_mark_eV": -9.2, "upper_mark_eV": -5.6}, "O 2p": {"electrons_per_atom": 4.3, "centre_eV": -4.27, "lower_mark_eV": -9.0, "upper_mark_eV": -0.5}, "N 2p": {"electrons_per_atom": 3.3, "centre_eV": -4.96, "lower_mark_eV": -9.6, "upper_mark_eV": -1.4}}, "shares_within_0.3_eV_of_the_valence_band_top_percent": {"O 2p": 51, "N 2p": 37, "C 2p": 11, "H 1s": 1, "the rest": 2}, "shares_within_0.3_eV_of_the_conduction_band_bottom_percent": {"N 2p": 48, "C 2p": 35, "O 2p": 14, "the rest": 3}, "shares_of_the_highest_filled_state_percent": {"O 2p": 50, "N 2p": 38, "C 2p": 10, "H 1s": 1, "the rest": 2}, "shares_of_the_lowest_empty_state_percent": {"N 2p": 48, "C 2p": 35, "O 2p": 14, "the rest": 3}}, "structure": {"cell": {"a": 3.542, "b": 25.042, "c": 7.291, "beta": 101.97}, "sites": [["C", "4a", 0, 0.1275, 0], ["C", "4a", 0.0697, 0.1624, 0.8545], ["C", "4a", 0.1497, 0.2328, 0.7172], ["H", "4a", 0.1668, 0.4295, 0.9575], ["H", "4a", 0.1895, 0.2733, 0.673], ["H", "4a", 0.2657, 0.4605, 0.1696], ["H", "4a", 0.3756, 0.078, 0.6087], ["H", "4a", 0.395, 0.018, 0.4992], ["O", "4a", 0.1628, 0.0429, 0.8847], ["O", "4a", 0.215, 0.1931, 0.6062], ["N", "4a", 0.0497, 0.4488, 0.0584], ["N", "4a", 0.0546, 0.074, 0.0057], ["N", "4a", 0.0564, 0.2168, 0.8713], ["N", "4a", 0.1611, 0.1456, 0.6986], ["N", "4a", 0.3742, 0.4023, 0.7531], ["N", "4a", 0.3867, 0.3577, 0.6558], ["N", "4a", 0.4743, 0.4442, 0.665]], "relaxed_in": "r²SCAN+rVV10", "starting_structure": "a measured one from the Crystallography Open Database"}, "ground_state": {"method": "r²SCAN+rVV10", "program": "our DFT code", "energy_above_hull_meV_per_atom": 392, "magnetic_order": "none"}, "notes_on_the_results": {"notes": ["What a shell has below the lowest energy that is counted, as in the 2s bands of N, O and F, is left out, so its count can be short. That limit may run through a band here, so the marks and centres of C 2p may depend on it."]}, "run_times": {"this_property": ["Our DFT code, r²SCAN+rVV10 single point with density of states (34 atoms, 196 k-points, 2,048-point k-mesh for the density of states): 3.4 min on 16 vCPUs (AMD EPYC)."]}}